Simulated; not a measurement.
{"material": "amorphous SiO₂/largely crystalline HfO₂ with an oxide layer of 75% P and 25% Ga", "family": "dipole layers between amorphous silica and largely crystalline hafnia", "design": {"dopant": "P", "codopant": "Ga", "share": 25}, "added_cations_1e14_per_cm2": {"Ga": 1.81, "P": 5.44}, "method": "Learned potentials made this structure. NEP89 quenched the two films, and PET-MAD relaxed them, and then, with every mass set to 25 u, melted the middle of the stack at 5000 K, held it at 3200 K for 4.5 ps, cooled it to 1400 K in 9 ps and then to 100 K, and relaxed it. r²SCAN at 500 eV (PAW, Γ point, dipole correction) then relaxed it for up to 12 steps, towards 0.12 eV/Å. Atoms tagged 0 stayed where the potentials put them, and those tagged 2 moved as one body. The undoped stacks' and crystalline oxides' values were calculated beforehand in the DFT code, with the same PAW files. A threshold shift is the vacuum step of a blank, which is the same stack with a layer of HfO₂, less this stack's. In trials with P alone, no chain of bonds joined the silica to the hafnia in 3 of 16 cells. The shift of such a cell is that of two separate faces with the oxide between them, and not of a bonded gate stack.", "check_against_measurements": "This method missed its check: for six elements, differences between mean shifts were 0.32 V off, where 0.25 was allowed and predicting no change gives 0.44. That supports a large change's direction, and not its size. The other quantities are unchecked. No measured shift was compared for Ga. No measured shift was compared for P.", "limits": "There is no silicon channel, gate metal or fixed charge, and the layer was put at the interface by hand. The potentials have no explicit long-range electrostatics. PET-MAD's energies favour large dipoles more than r²SCAN's do, so it probably exaggerates differences between layers. The slab's free faces can set its gap. The melt's height is fixed by an assumed volume for each oxide, which the added thickness mostly repeats.", "note": "This is one small glass. Its step scatters from glass to glass by 0.6 to 1.2 V, depending on the layer, so only the mean of many is a prediction. A state's shares are as the DFT code divides it among the atoms, and another division would give other shares.", "zero_of_the_shifts": "The blank only adds HfO₂ to HfO₂, which should shift nothing, yet its vacuum step lies 0.26 ± 0.05 V from that of the stack with no layer, for an unknown cause. So the zero of these shifts is unsure by about that much, and those from the blank were mostly more negative than the measured ones.", "threshold_shift_of_all_cells_V": {"mean": -0.287, "standard_error": 0.1, "cells": 124, "mean_from_the_stack_with_no_layer": -0.021}, "r2SCAN": {"vacuum_step_hafnia_less_silica_eV": -1.623, "slab_gap_eV": 3.852, "highest_filled_state_shares": {"O": 0.95, "Si": 0.0, "Hf": 0.03, "Ga": 0.01, "P": 0.0}, "lowest_empty_state_shares": {"O": 0.43, "Si": 0.0, "Hf": 0.56, "Ga": 0.01, "P": 0.0}, "threshold_shift_V": -0.218, "largest_force_left_eV_per_angstrom": 0.701, "dopants": {"Ga": {"effective_coordination_number": 4.23, "oxygen_bond_angstrom": 1.872, "share_of_its_oxygens_on_Si": 0.12, "share_of_its_oxygens_on_Hf": 0.75}, "P": {"effective_coordination_number": 3.89, "oxygen_bond_angstrom": 1.537, "share_of_its_oxygens_on_Si": 0.13, "share_of_its_oxygens_on_Hf": 0.7}}, "Si_O_Si_bridges": 46, "oxygens_on_one_Si": 4, "O_O_bonds": 0}, "structure_from_the_learned_potentials": {"cell_angstrom": [10.5, 10.5, 30.0], "elements": "O Si O Si O O Si Si O Si O Si O O O O Si O O O O Si Si O O O Si O O O O O Si O O O O Si O O O O Si O O Si Si Si O O O Si O O Si O O O O O O Si Si O O O O O Si Si Si Si O Hf O O Hf O O O Hf Hf O O O Hf O Hf O Hf O O Hf O O O O Hf O O O O O Hf Hf O O Hf Hf O O Hf Hf O Hf O O Hf O O O O O O O O Hf O Hf O Hf O O O O O O Hf O O O Hf Hf Hf O Ga O O O O Ga O P O O O O O O P P O O P O O P O P O", "tags": "00111000011111000101011110011001010101110110101111110011011000000000001111222222211212111121222212111111212122222222212111122221112212121111211111111111111111111111111111", "positions_angstrom": [[10.264, 2.8, 5.432], [2.263, 7.018, 6.976], [4.526, 5.513, 12.532], [7.672, 0.692, 12.199], [3.473, 7.839, 11.088], [3.798, 2.827, 8.221], [10.419, 5.594, 7.472], [8.931, 3.667, 5.94], [3.517, 6.931, 5.973], [4.524, 8.744, 11.852], [5.503, 1.713, 9.879], [4.133, 2.56, 9.798], [8.749, 4.54, 11.085], [5.045, 9.657, 10.644], [2.628, 7.058, 8.556], [5.298, 7.05, 7.797], [6.586, 6.3, 8.389], [9.211, 0.325, 12.698], [7.691, 7.498, 8.454], [8.774, 6.996, 10.71], [1.378, 5.684, 6.793], [0.144, 1.024, 12.223], [4.97, 0.356, 13.813], [9.007, 2.354, 9.792], [0.564, 0.186, 10.916], [4.754, 1.205, 6.28], [3.985, 2.627, 6.617], [7.362, 0.09, 10.699], [1.579, 1.183, 13.0], [5.816, 10.239, 8.25], [1.142, 0.468, 6.062], [4.102, 9.692, 13.072], [9.658, 3.0, 8.502], [4.184, 1.701, 13.327], [2.437, 2.69, 6.068], [2.663, 3.658, 12.522], [10.167, 6.987, 8.248], [7.77, 5.778, 11.012], [4.287, 4.032, 10.451], [6.506, 0.284, 13.24], [7.506, 3.908, 5.154], [1.047, 8.103, 10.393], [5.981, 0.166, 9.822], [3.308, 9.922, 7.372], [10.289, 2.582, 11.974], [5.055, 7.336, 6.21], [0.42, 9.514, 9.862], [9.057, 7.651, 9.25], [6.579, 5.718, 9.902], [7.643, 2.313, 12.042], [9.378, 9.189, 9.519], [3.398, 4.757, 11.597], [1.452, 8.335, 6.468], [1.031, 9.946, 8.468], [2.349, 7.168, 10.165], [3.089, 1.774, 10.806], [5.306, 8.948, 5.986], [2.296, 5.689, 10.853], [7.028, 5.748, 12.439], [5.923, 6.235, 5.344], [10.247, 4.506, 8.654], [1.723, 9.815, 7.047], [6.281, 4.722, 5.915], [6.855, 5.044, 7.405], [4.933, 3.802, 5.987], [8.547, 2.899, 7.323], [9.44, 5.187, 6.25], [0.447, 2.175, 7.917], [0.943, 2.064, 6.347], [4.836, 10.209, 6.944], [2.859, 2.038, 12.434], [8.894, 2.987, 11.29], [1.121, 2.43, 20.827], [1.564, 5.259, 17.385], [0.547, 6.358, 24.782], [0.542, 8.8, 24.844], [9.297, 2.412, 24.421], [2.293, 6.407, 22.824], [4.043, 6.357, 24.781], [2.294, 1.16, 22.84], [2.293, 7.653, 24.413], [2.609, 3.797, 20.289], [3.388, 7.329, 14.142], [9.294, 9.132, 23.031], [3.953, 7.424, 20.697], [5.796, 2.412, 24.422], [4.219, 10.355, 21.141], [6.025, 1.488, 20.806], [9.302, 6.488, 18.59], [1.962, 7.186, 20.819], [5.791, 6.411, 22.823], [9.259, 3.866, 19.736], [0.546, 4.994, 23.306], [2.294, 3.878, 23.024], [7.545, 8.8, 24.846], [0.545, 3.556, 24.84], [7.551, 2.524, 21.345], [9.294, 7.656, 24.414], [7.47, 10.392, 21.199], [4.017, 4.978, 21.191], [7.525, 5.464, 21.154], [9.003, 4.162, 14.419], [4.037, 9.155, 18.387], [9.386, 5.876, 20.518], [4.044, 10.246, 23.322], [1.993, 9.055, 20.185], [9.297, 6.408, 22.827], [1.911, 8.916, 18.121], [7.546, 10.248, 23.324], [5.796, 3.882, 23.027], [7.546, 1.114, 24.799], [2.295, 2.41, 24.422], [0.544, 10.246, 23.322], [9.298, 3.878, 23.022], [7.548, 4.994, 23.303], [0.548, 1.113, 24.798], [4.042, 8.798, 24.842], [9.11, 9.539, 20.396], [4.046, 1.112, 24.797], [5.239, 4.434, 16.472], [9.068, 1.224, 19.31], [10.466, 5.271, 16.202], [3.76, 2.156, 20.347], [5.796, 9.136, 23.034], [7.548, 3.557, 24.836], [5.795, 1.164, 22.84], [5.794, 7.654, 24.413], [1.813, 6.807, 18.858], [8.553, 2.826, 18.154], [0.098, 8.19, 17.235], [4.044, 4.994, 23.305], [2.293, 9.133, 23.031], [1.768, 0.34, 18.525], [9.295, 1.159, 22.841], [10.129, 7.811, 20.717], [7.543, 6.36, 24.777], [1.314, 4.047, 18.818], [2.229, 0.67, 20.442], [0.185, 0.099, 21.142], [6.412, 8.085, 20.301], [4.044, 3.555, 24.838], [9.553, 2.191, 20.984], [6.522, 6.062, 16.641], [5.721, 6.235, 20.487], [2.832, 8.87, 16.15], [4.832, 8.959, 20.085], [8.139, 7.445, 16.64], [5.005, 7.771, 16.157], [2.946, 6.423, 16.474], [4.561, 2.219, 17.374], [4.615, 9.556, 16.709], [5.982, 6.137, 14.539], [4.088, 3.776, 17.196], [5.028, 0.202, 15.42], [5.669, 7.738, 12.501], [8.075, 4.604, 16.791], [8.686, 8.965, 18.545], [2.772, 3.764, 16.453], [9.782, 2.934, 16.602], [9.344, 4.249, 15.834], [5.734, 6.294, 13.082], [6.43, 2.875, 19.024], [0.761, 5.323, 21.174], [9.192, 7.762, 17.708], [7.093, 1.762, 16.977], [3.861, 4.354, 18.589], [5.962, 1.82, 17.974], [5.794, 0.552, 18.813], [3.505, 7.513, 15.586], [6.1, 6.065, 18.512]]}, "structure_after_r2SCAN": {"cell_angstrom": [10.5, 10.5, 30.0], "elements": "O Si O Si O O Si Si O Si O Si O O O O Si O O O O Si Si O O O Si O O O O O Si O O O O Si O O O O Si O O Si Si Si O O O Si O O Si O O O O O O Si Si O O O O O Si Si Si Si O Hf O O Hf O O O Hf Hf O O O Hf O Hf O Hf O O Hf O O O O Hf O O O O O Hf Hf O O Hf Hf O O Hf Hf O Hf O O Hf O O O O O O O O Hf O Hf O Hf O O O O O O Hf O O O Hf Hf Hf O Ga O O O O Ga O P O O O O O O P P O O P O O P O P O", "tags": "00111000011111000101011110011001010101110110101111110011011000000000001111222222211212111121222212111111212122222222212111122221112212121111211111111111111111111111111111", "positions_angstrom": [[10.264, 2.8, 5.432], [2.263, 7.018, 6.976], [4.412, 5.693, 12.432], [7.631, 0.662, 12.215], [3.382, 7.965, 10.991], [3.798, 2.827, 8.221], [10.419, 5.594, 7.472], [8.931, 3.667, 5.94], [3.517, 6.931, 5.973], [4.414, 8.902, 11.726], [5.576, 1.84, 9.824], [4.16, 2.623, 9.787], [8.699, 4.545, 11.166], [4.814, 9.957, 10.603], [2.628, 7.058, 8.556], [5.298, 7.05, 7.797], [6.586, 6.3, 8.389], [9.188, 0.316, 12.691], [7.691, 7.498, 8.454], [8.775, 6.993, 10.7], [1.378, 5.684, 6.793], [0.119, 1.029, 12.216], [4.914, 0.363, 13.799], [8.995, 2.388, 9.803], [0.533, 0.21, 10.894], [4.754, 1.205, 6.28], [3.985, 2.627, 6.617], [7.281, 0.043, 10.723], [1.577, 1.21, 12.953], [5.816, 10.239, 8.25], [1.142, 0.468, 6.062], [4.051, 9.664, 13.091], [9.658, 3.0, 8.502], [4.184, 1.714, 13.246], [2.437, 2.69, 6.068], [2.658, 3.694, 12.503], [10.167, 6.987, 8.248], [7.752, 5.796, 11.017], [4.251, 4.108, 10.422], [6.47, 0.261, 13.274], [7.506, 3.908, 5.154], [0.95, 8.102, 10.37], [5.951, 0.262, 9.798], [3.308, 9.922, 7.372], [10.236, 2.586, 12.006], [5.055, 7.336, 6.21], [0.371, 9.535, 9.843], [9.057, 7.661, 9.245], [6.582, 5.702, 9.891], [7.594, 2.271, 12.02], [9.335, 9.215, 9.486], [3.335, 4.812, 11.558], [1.452, 8.335, 6.468], [1.031, 9.946, 8.468], [2.272, 7.202, 10.14], [3.104, 1.826, 10.765], [5.306, 8.948, 5.986], [2.217, 5.737, 10.842], [6.939, 5.875, 12.411], [5.923, 6.235, 5.344], [10.247, 4.506, 8.654], [1.723, 9.815, 7.047], [6.281, 4.722, 5.915], [6.855, 5.044, 7.405], [4.933, 3.802, 5.987], [8.547, 2.899, 7.323], [9.44, 5.187, 6.25], [0.447, 2.175, 7.917], [0.943, 2.064, 6.347], [4.836, 10.209, 6.944], [2.853, 2.071, 12.385], [8.842, 2.985, 11.312], [-0.011, 2.714, 20.421], [0.537, 5.725, 17.055], [-0.616, 6.651, 24.478], [-0.621, 9.093, 24.54], [8.134, 2.705, 24.117], [1.13, 6.7, 22.519], [2.88, 6.65, 24.476], [1.131, 1.453, 22.535], [1.13, 7.946, 24.108], [1.475, 4.09, 19.917], [2.634, 7.504, 14.043], [8.131, 9.425, 22.726], [2.847, 7.697, 20.565], [4.633, 2.705, 24.117], [3.121, 10.671, 20.828], [4.903, 1.764, 20.47], [8.359, 6.812, 18.304], [0.818, 7.519, 20.57], [4.628, 6.704, 22.518], [8.148, 4.176, 19.458], [-0.617, 5.288, 23.001], [1.131, 4.171, 22.72], [6.382, 9.093, 24.541], [-0.618, 3.85, 24.536], [6.385, 2.812, 21.046], [8.131, 7.949, 24.11], [6.307, 10.692, 20.857], [2.873, 5.23, 20.883], [6.399, 5.712, 20.895], [8.123, 4.256, 14.151], [3.142, 9.214, 18.227], [8.256, 6.158, 20.22], [2.881, 10.54, 23.017], [0.906, 9.357, 19.846], [8.134, 6.701, 22.522], [1.1, 9.117, 17.775], [6.383, 10.541, 23.02], [4.633, 4.176, 22.722], [6.383, 1.408, 24.494], [1.132, 2.703, 24.118], [-0.619, 10.54, 23.018], [8.135, 4.171, 22.718], [6.385, 5.287, 22.999], [-0.615, 1.406, 24.494], [2.88, 9.091, 24.538], [8.011, 9.786, 20.164], [2.883, 1.405, 24.493], [4.254, 4.998, 16.122], [7.94, 1.558, 19.002], [9.478, 5.604, 15.837], [2.63, 2.448, 19.968], [4.633, 9.429, 22.73], [6.385, 3.85, 24.532], [4.632, 1.457, 22.535], [4.631, 7.947, 24.108], [0.771, 7.071, 18.675], [7.513, 3.144, 17.829], [-0.783, 8.449, 16.944], [2.881, 5.287, 23.001], [1.13, 9.426, 22.726], [0.923, 0.586, 18.126], [8.132, 1.452, 22.536], [9.045, 8.093, 20.488], [6.38, 6.653, 24.472], [0.28, 4.396, 18.381], [1.122, 0.948, 20.044], [-0.94, 0.383, 20.834], [5.368, 8.307, 20.104], [2.881, 3.848, 24.534], [8.409, 2.493, 20.677], [5.668, 6.462, 16.46], [4.612, 6.461, 20.218], [2.278, 9.503, 15.814], [3.773, 9.173, 19.978], [7.249, 7.846, 16.368], [4.199, 8.018, 16.054], [1.815, 7.287, 16.472], [3.526, 2.735, 16.846], [4.0, 9.9, 16.723], [5.696, 6.596, 14.363], [3.1, 4.311, 16.809], [4.835, 0.239, 15.394], [5.639, 7.872, 12.156], [7.149, 4.923, 16.481], [7.815, 9.308, 18.27], [1.812, 4.431, 16.017], [8.852, 3.245, 16.395], [8.417, 4.508, 15.55], [5.631, 6.506, 12.892], [5.28, 3.073, 18.721], [-0.394, 5.592, 20.871], [8.305, 8.1, 17.43], [6.052, 2.295, 16.571], [2.855, 4.745, 18.249], [4.865, 2.215, 17.494], [4.587, 0.832, 18.107], [2.719, 8.008, 15.419], [5.247, 6.289, 18.339]]}, "run_times": ["melt and quench of 2 cells with the learned potential PET-MAD, 64 runs (170 atoms): 2,056 to 5,456 s each on 4 vCPUs (AMD EPYC, Intel Xeon).", "r²SCAN relaxation, 127 runs (170 atoms): 117 to 1,226 s each on 16 vCPUs (AMD EPYC, Intel Xeon).", "HSE06 single point, 4 runs (170 atoms): 515 to 1,251 s each on 16 vCPUs (AMD EPYC, Intel Xeon)."]}